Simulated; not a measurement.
{"formula": "NpSCl", "space_group": "Pmmn", "property": "effective masses", "method": {"name": "r²SCAN+rVV10 without spin–orbit coupling or phonons, as the bare bands' conductivity masses, averaged over each edge's carriers at 300 K", "program": "The DFT code and BoltzTraP2 26.3.1"}, "notes": ["A carrier's mass is the harmonic mean over directions.", "The distance to the next band is the least at one k-point, among the states within 0.1 eV of the edge.", "The masses are averaged over magnetic domains.", "The moments are held in their order, which a real crystal may have lost at 300 K. Another order, even of nearly the same energy, can halve or double a heavy mass.", "In reality an actinide's 5f bands are much changed by spin–orbit coupling and by correlation, which are left out, so the figures for any edge that is made of them are only a rough guide.", "The remaining notes are on the crystal's structure and ground state.", "A partly filled 5f shell has several states in r²SCAN, and a calculation can end in one that is up to 0.1 eV per atom above the lowest, with another gap and another ranking of the magnetic orders.", "The ground state's moments on neptunium are the spins alone, without the orbital moments that spin–orbit coupling brings. The real moments on neptunium, and their order, may be quite different, or they may vanish.", "r²SCAN puts the filled 5f levels of neptunium too high and the empty ones too low, so the real gap may be much wider than r²SCAN's.", "With spin–orbit coupling a gap in r²SCAN+rVV10 is usually too narrow, so it needn't be nearer the real one than the gap without.", "r²SCAN+rVV10 can choose the wrong magnetic order, or give one to a crystal that really has none."], "caution": "Some of these results are doubtful; see the notes after them.", "values": {"electron_mass_mₑ": 7.3, "electron_masses_by_direction_mₑ": {"along a": 2.8, "along b": 28, "along c": 45}, "electron_density_of_states_mass_mₑ": 13, "effective_density_of_conduction_states_at_300_K_per_cm3": 1.2e+21, "distance_to_the_next_conduction_band_of_its_spin_eV": 0.0, "hole_mass_mₑ": 4.4, "hole_masses_by_direction_mₑ": {"along a": 3.3, "along c": 4.9, "along b": 5.9}, "hole_density_of_states_mass_mₑ": 4.5, "effective_density_of_valence_states_at_300_K_per_cm3": 2.4e+20, "distance_to_the_next_valence_band_of_its_spin_eV": 0.14}, "structure": {"origin_choice": 2, "cell": {"a": 4.726, "b": 4.772, "c": 6.794}, "sites": [["Np", "2a", 0.25, 0.25, 0.2166], ["S", "2b", 0.25, 0.75, 0.0073], ["Cl", "2b", 0.25, 0.75, 0.5124]], "relaxed_in": "r²SCAN+rVV10", "starting_structure": "a calculated one from the Alexandria database"}, "ground_state": {"method": "r²SCAN+rVV10", "program": "dft", "energy_above_hull_meV_per_atom": 69, "magnetic_order": "antiferromagnetic"}, "notes_on_the_results": {"notes": ["The gap of these bands, 1.45 eV, is well under HSE06's, 2.86, so their edges may be other states than the real ones, or have other shapes.", "The magnetic cell is twice as large as the crystal's primitive cell. That folds the bands, so the next band can be the same one, brought from another wavevector.", "A check of the slopes at some points suggests that the interpolation makes the electrons about 7% too light.", "The remaining notes are on the crystal's structure and ground state.", "The crystal's relaxation moved far from the starting structure.", "The crystal's strongest bonds, judged by their lengths, formed layers before its relaxation, and now form a three-dimensional network.", "In its magnetic order, a distortion shifts atoms by up to 0.01 Å, which is averaged out in the structure that is given."], "on_the_method": {"known_error": "We have no test on magnets or on bands as narrow as its electrons' and holes', whose masses depend strongly on the functional, and whose real carriers often hop as small polarons."}}, "run_times": {"this_property": ["r²SCAN+rVV10 single point with band energies, 7 runs (12 atoms, 120 k-points, spin-polarised): from 4.0 min (bands at 1 k-point) to 7.5 min (bands at 260 k-points) on 16 vCPUs (Intel Xeon), summing to 38 min.", "BoltzTraP2, band interpolation and Boltzmann transport (12 atoms, 24 bands, 821 irreducible k-points): 39 s on 4 vCPUs (Intel Xeon).", "Together these used 10 vCPU-hours."]}}